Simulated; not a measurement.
{"material": "PdGa on H-terminated diamond(001)", "family": "contacts to diamond", "design": {"semiconductor": "diamond", "face": "(001)", "contact": "PdGa", "termination": "H"}, "name": "PdGa on H-terminated diamond(001)", "semiconductor": "diamond", "semiconductor_face": "(001)", "contact": "PdGa", "contact_structure": "relaxed from COD 8103055", "contact_space_group": "P2_13", "spin": "none, so any magnetic order is left out", "terminating_element": "H", "segregated_element": null, "method": "Periodic cells of alternating semiconductor and contact, each with two interfaces and its own orientation of the contact, which takes the strain. The learned potential PET-MAD chose each cell's endings and arrangement. Our DFT code then relaxed all but the semiconductor's middle in r²SCAN (PAW, 480 eV). A barrier joins r²SCAN's Fermi level to the bulk's HSE06 band edges through the electrostatic potential in that middle, with spin–orbit coupling in the valence edge. It and the interface energy are means of the cell's two interfaces. The interface energy is against the bulk semiconductor and the strained contact, whose strain energy is the learned potential's, at the chemical potentials given, which are in the middle of any range that is left free, and against the pure element for any added atoms. That with no reservoir has each cell at the potentials that favour it least, of those that the two crystals allow. A relaxation has settled once its forces are under 0.12 eV/Å and the next step promises under 0.03 eV, or once they are under 0.35 eV/Å and two steps have gained under 0.03 eV.", "check_against_measurements": {"summary": "This method failed its comparison with measurements on such contacts. Against published hole barriers of 38 contacts on bare or terminated diamond, it was 0.62 eV off (root mean square), and 0.31 eV too high on average. The difference between two contacts or terminations was 0.66 eV off, which ties with the 0.67 eV of predicting none. Compounds and interface energies are unchecked. That comparison came before terminated faces were made to keep their order, and a rerun of most of those cases was no better. The calculated gap is 5.30 eV, against a measured 5.47 (as quoted by Baumann and Nemanich, Journal of Applied Physics 83, 2072, 1998). So these values are this method's, and aren't known to be a real contact's.", "properties": {}}, "notes": ["with one cell, the barrier is that of the arrangement found, and another search could give a different one", "every interface is clean and at 0 K; the search lets the outer 3 to 4 Å of each crystal mix, which for a reactive metal can take up most or all of the contact, as that may be only 11 Å thick", "the search is short and can miss the lowest arrangement, and the barriers have no image lowering or band bending", "the k-mesh is shifted to leave out the zone's centre, so states at a band's very edge aren't sampled; a negative barrier means that the Fermi level lies in the band, and its size is rough", "VASP supplied the band edges' small steps from the k-mesh to the true extrema, and the spin–orbit shift", "each face has one terminating atom for each of its outer atoms, and the search favoured arrangements that keep that layer on it under the contact"], "caution": "Some of these results are doubtful; see the notes after them.", "electron_barrier_eV": 4.89, "hole_barrier_eV": 0.41, "hse06_band_gap_eV": 5.3, "interface_energy_J_per_m2": 1.28, "interface_energy_with_no_reservoir_J_per_m2": 1.28, "values_are": "means over the cells", "cells_without_a_result": 0, "barrier_standard_error_eV": 0.14, "barrier_standard_error_is": "from the 0.14 eV by which such a contact's cells usually scatter", "chemical_potentials_against_the_elements_eV": {"C": 0.0, "Pd": -0.66, "Ga": -0.66}, "cells": [{"contact_face": "(100)", "contact_strains_percent": [2.7, 2.7], "area_angstrom2": 25.4, "formula": "C88H8Ga14Pd14", "electron_barrier_eV": 4.89, "hole_barrier_eV": 0.41, "interface_energy_J_per_m2": 1.28, "k_mesh": [6, 6, 1], "largest_force_eV_per_angstrom": 0.317, "relaxation_settled": true, "thickest_mixed_layer_angstrom": 0.0, "contact_atoms": 28, "contact_atoms_over_3.6_angstrom_from_the_semiconductors": 28, "structure_from_the_learned_potential": {"lattice_angstrom": [[5.035, 0.0, 0.0], [0.0, 5.035, 0.0], [2.106, -0.424, 40.925]], "species": ["Ga", "Pd", "Pd", "Ga", "Pd", "Ga", "H", "H", "H", "H", "C", "C", "C", "C", "C", "C", "C", "C", "C", "C", "C", "C", "C", "C", "C", "C", "C", "C", "C", "C", "C", "C", "C", "C", "C", "C", "C", "C", "C", "C", "C", "C", "C", "C", "C", "C", "C", "C", "C", "C", "C", "C", "C", "C", "C", "C", "C", "C", "C", "C", "C", "C", "C", "C", "C", "C", "C", "C", "C", "C", "C", "C", "C", "C", "C", "C", "C", "C", "C", "C", "C", "C", "C", "C", "C", "C", "C", "C", "C", "C", "C", "C", "C", "C", "C", "C", "C", "C", "H", "H", "H", "H", "Ga", "Pd", "Ga", "Pd", "Pd", "Ga", "Ga", "Pd", "Pd", "Ga", "Ga", "Pd", "Pd", "Ga", "Ga", "Pd", "Pd", "Ga", "Ga", "Pd", "Pd", "Ga"], "cartesian_positions_angstrom": [[2.528, 0.43, -15.71], [1.504, 2.931, -15.692], [4.028, 3.95, -14.205], [4.936, 1.421, -13.971], [2.434, 1.476, -13.417], [1.543, 4.082, -13.397], [2.524, 1.291, -10.728], [5.037, 1.289, -10.723], [5.035, 3.753, -10.72], [2.528, 3.768, -10.715], [5.041, 1.714, -9.717], [2.52, 1.718, -9.717], [5.038, 3.331, -9.713], [2.521, 3.332, -9.713], [3.778, 1.36, -8.907], [3.779, 3.685, -8.902], [1.265, 1.358, -8.904], [1.262, 3.684, -8.902], [3.775, 0.005, -8.098], [1.263, 0.004, -8.096], [3.78, 2.519, -7.914], [1.262, 2.52, -7.912], [2.52, 0.0, -7.169], [5.036, 0.002, -7.17], [2.522, 2.519, -7.062], [5.038, 2.518, -7.064], [5.034, 3.792, -6.226], [2.527, 1.242, -6.225], [2.516, 3.794, -6.226], [0.007, 1.246, -6.224], [1.258, 3.793, -5.34], [3.784, 1.242, -5.339], [3.774, 3.792, -5.34], [1.267, 1.242, -5.34], [3.774, 2.517, -4.458], [1.261, 2.519, -4.459], [3.776, -0.0, -4.444], [1.259, -0.0, -4.444], [2.518, 2.518, -3.561], [2.518, 0.0, -3.561], [0.0, 2.518, -3.561], [0.0, 0.0, -3.561], [2.518, 3.777, -2.67], [2.518, 1.259, -2.67], [0.0, 3.777, -2.67], [0.0, 1.259, -2.67], [3.777, 1.259, -1.78], [3.777, 3.777, -1.78], [1.259, 1.259, -1.78], [1.259, 3.777, -1.78], [3.777, 2.518, -0.89], [3.777, 5.036, -0.89], [1.259, 2.518, -0.89], [1.259, 5.036, -0.89], [0.0, 0.0, 0.0], [0.0, 2.518, 0.0], [2.518, 0.0, 0.0], [2.518, 2.518, 0.0], [0.0, 1.259, 0.89], [0.0, 3.777, 0.89], [2.518, 1.259, 0.89], [2.518, 3.777, 0.89], [1.259, 3.777, 1.78], [1.259, 1.259, 1.78], [3.777, 3.777, 1.78], [3.777, 1.259, 1.78], [1.259, 0.0, 2.67], [1.259, 2.518, 2.67], [3.777, 0.0, 2.67], [3.777, 2.518, 2.67], [2.518, 2.518, 3.561], [2.518, 0.0, 3.561], [5.036, 2.518, 3.561], [5.036, 0.0, 3.561], [2.521, 3.79, 4.447], [5.045, 1.245, 4.447], [5.04, 3.789, 4.446], [2.527, 1.245, 4.448], [3.779, 3.791, 5.338], [3.788, 1.248, 5.337], [1.267, 1.249, 5.339], [1.262, 3.794, 5.337], [3.777, 2.52, 6.175], [1.263, 2.521, 6.177], [3.78, 0.002, 6.274], [1.263, 5.038, 6.276], [5.036, 2.525, 7.022], [2.523, 2.52, 7.026], [2.521, 5.039, 7.206], [5.037, 5.043, 7.202], [5.042, 1.362, 8.011], [2.526, 1.358, 8.018], [5.042, 3.687, 8.018], [2.529, 3.683, 8.017], [1.263, 1.715, 8.822], [3.786, 1.713, 8.827], [1.267, 3.332, 8.825], [3.788, 3.33, 8.829], [1.272, 1.283, 9.828], [3.779, 1.274, 9.826], [3.793, 3.77, 9.828], [1.267, 3.768, 9.833], [2.136, 1.146, 12.558], [1.246, 3.599, 12.578], [3.78, 3.524, 13.126], [4.689, 1.024, 13.365], [2.18, 5.035, 14.858], [1.159, 2.534, 14.865], [4.613, 0.001, 15.687], [3.636, 2.507, 15.741], [1.104, 3.55, 17.186], [2.102, 1.002, 17.228], [3.69, 3.496, 18.089], [4.679, 1.03, 18.142], [2.162, 4.991, 19.552], [1.178, 2.516, 19.61], [4.611, -0.003, 20.476], [3.625, 2.474, 20.532], [1.109, 3.545, 21.943], [2.1, 0.975, 21.996], [3.685, 3.51, 22.859], [4.687, 1.026, 22.897], [2.154, 5.016, 24.344], [1.177, 2.511, 24.399]]}, "structure_relaxed_in_r2scan": {"lattice_angstrom": [[5.035, 0.0, 0.0], [0.0, 5.035, 0.0], [2.113, -0.405, 40.904]], "species": ["Ga", "Pd", "Pd", "Ga", "Pd", "Ga", "H", "H", "H", "H", "C", "C", "C", "C", "C", "C", "C", "C", "C", "C", "C", "C", "C", "C", "C", "C", "C", "C", "C", "C", "C", "C", "C", "C", "C", "C", "C", "C", "C", "C", "C", "C", "C", "C", "C", "C", "C", "C", "C", "C", "C", "C", "C", "C", "C", "C", "C", "C", "C", "C", "C", "C", "C", "C", "C", "C", "C", "C", "C", "C", "C", "C", "C", "C", "C", "C", "C", "C", "C", "C", "C", "C", "C", "C", "C", "C", "C", "C", "C", "C", "C", "C", "C", "C", "C", "C", "C", "C", "H", "H", "H", "H", "Ga", "Pd", "Ga", "Pd", "Pd", "Ga", "Ga", "Pd", "Pd", "Ga", "Ga", "Pd", "Pd", "Ga", "Ga", "Pd", "Pd", "Ga", "Ga", "Pd", "Pd", "Ga"], "cartesian_positions_angstrom": [[2.558, 0.419, -15.713], [1.471, 2.879, -15.672], [4.039, 3.937, -14.18], [4.902, 1.414, -14.008], [2.425, 1.483, -13.403], [1.559, 4.088, -13.445], [2.518, 1.286, -10.739], [5.03, 1.283, -10.734], [5.028, 3.756, -10.728], [2.526, 3.762, -10.725], [5.033, 1.709, -9.726], [2.516, 1.713, -9.725], [5.035, 3.336, -9.718], [2.52, 3.337, -9.717], [3.775, 1.353, -8.914], [3.777, 3.697, -8.905], [1.257, 1.353, -8.913], [1.26, 3.697, -8.907], [3.776, 0.008, -8.105], [1.259, 0.008, -8.106], [3.776, 2.523, -7.919], [1.259, 2.524, -7.919], [2.516, 0.005, -7.178], [5.036, 0.005, -7.181], [2.517, 2.524, -7.066], [5.036, 2.524, -7.067], [5.034, 3.795, -6.234], [2.52, 1.252, -6.233], [2.516, 3.796, -6.232], [0.001, 1.25, -6.234], [1.257, 3.795, -5.339], [3.778, 1.246, -5.339], [3.775, 3.795, -5.338], [1.26, 1.246, -5.339], [3.778, 2.52, -4.458], [1.258, 2.52, -4.458], [3.777, 0.003, -4.444], [1.259, 0.003, -4.444], [2.518, 2.518, -3.561], [2.518, 0.0, -3.561], [0.0, 2.518, -3.561], [0.0, 0.0, -3.561], [2.518, 3.777, -2.67], [2.518, 1.259, -2.67], [0.0, 3.777, -2.67], [0.0, 1.259, -2.67], [3.777, 1.259, -1.78], [3.777, 3.777, -1.78], [1.259, 1.259, -1.78], [1.259, 3.777, -1.78], [3.777, 2.518, -0.89], [3.777, 5.036, -0.89], [1.259, 2.518, -0.89], [1.259, 5.036, -0.89], [0.0, 0.0, 0.0], [0.0, 2.518, 0.0], [2.518, 0.0, 0.0], [2.518, 2.518, 0.0], [0.0, 1.259, 0.89], [0.0, 3.777, 0.89], [2.518, 1.259, 0.89], [2.518, 3.777, 0.89], [1.259, 3.777, 1.78], [1.259, 1.259, 1.78], [3.777, 3.777, 1.78], [3.777, 1.259, 1.78], [1.259, 0.0, 2.67], [1.259, 2.518, 2.67], [3.777, 0.0, 2.67], [3.777, 2.518, 2.67], [2.518, 2.518, 3.561], [2.518, 0.0, 3.561], [5.036, 2.518, 3.561], [5.036, 0.0, 3.561], [2.517, 3.791, 4.451], [5.038, 1.244, 4.451], [5.036, 3.792, 4.453], [2.519, 1.244, 4.451], [3.776, 3.786, 5.338], [3.778, 1.248, 5.335], [1.261, 1.248, 5.338], [1.259, 3.787, 5.341], [3.777, 2.517, 6.174], [1.26, 2.518, 6.178], [3.778, -0.001, 6.285], [1.26, 5.035, 6.29], [5.034, 2.522, 7.028], [2.52, 2.514, 7.03], [2.521, 5.033, 7.218], [5.035, 5.033, 7.22], [5.036, 1.35, 8.019], [2.518, 1.344, 8.022], [5.038, 3.687, 8.027], [2.519, 3.684, 8.025], [1.26, 1.708, 8.827], [3.776, 1.71, 8.825], [1.261, 3.33, 8.839], [3.778, 3.325, 8.831], [1.25, 1.281, 9.834], [3.785, 1.285, 9.833], [3.774, 3.743, 9.842], [1.26, 3.752, 9.854], [2.128, 1.171, 12.584], [1.264, 3.609, 12.544], [3.821, 3.53, 13.145], [4.684, 1.02, 13.318], [2.219, 4.996, 14.814], [1.132, 2.535, 14.852], [4.63, 0.002, 15.667], [3.607, 2.467, 15.708], [1.082, 3.559, 17.155], [2.114, 0.976, 17.213], [3.68, 3.492, 18.05], [4.704, 1.061, 18.123], [2.193, 4.969, 19.529], [1.175, 2.528, 19.6], [4.627, 0.01, 20.444], [3.609, 2.451, 20.516], [1.098, 3.577, 21.922], [2.122, 0.972, 21.995], [3.687, 3.491, 22.833], [4.72, 1.039, 22.888], [2.196, 4.981, 24.337], [1.173, 2.517, 24.376]]}}], "notes_on_the_results": {"notes": ["at hole barriers under 0.59 eV the Fermi level is inside r²SCAN's own valence band, whose holes may hold the barrier up"]}, "run_times": ["structure search with the learned potential PET-MAD (124 atoms): 776 s on 16 vCPUs (Intel Xeon).", "r²SCAN relaxation in our DFT code (124 atoms): 1,168 s on 16 vCPUs (Intel Xeon).", "r²SCAN single point in our DFT code (124 atoms): 300 s on 16 vCPUs (AMD EPYC)."]}